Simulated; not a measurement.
{"material": "amorphous Ti₀.₉Sc₀.₁O₁.₉₅ on GaN", "family": "amorphous insulators on GaN and silicon carbide", "design": {"channel": "GaN", "host": "Ti", "guest": "Sc", "share": 0.1, "nitrogen": 0}, "what": "one periodic stack of amorphous Ti₀.₉Sc₀.₁O₁.₉₅ and GaN(0001), with two interfaces", "formula": "Ga120Sc4Ti34H18N120O83", "method": "Quenched from the melt with the learned potential PET-MAD, and partly relaxed in r²SCAN with the channel's inner planes held. The barriers use this stack's line-up, HSE06 edges for the channel, and dielectric-dependent PBE0 edges for the vibrating glass. The channel is two mirrored halves, whose backs are capped with hydrogen and face each other across a gap.", "check_against_measurements": {"summary": "Barriers for holes were compared with 18 photoemission values from three groups, mostly of simple oxides on GaN. A change of insulator within one group's values was 0.63 eV off, against 1.03 eV for predicting no change, but among the metal oxides alone it was hardly better than predicting no change. Barriers for electrons failed the same check (1.6 eV off, no better than no change), and oxynitrides, the interface's own dipole and the other properties are unchecked.", "properties": {"barrier for holes": {"bar": "missed, with an error in a change of 0.63 eV, where 0.5 was allowed and predicting no change gives 1.03", "least_change_taken_as_resolved": "0.65 eV"}}, "failed": {"barrier for electrons": "an error in a change of 1.63 eV, against a bar of 0.50 and 1.60 for predicting no change"}}, "known_limit": "Against 12 measured cases on GaN and SiC, ten of this method's conduction edges were within about 0.8 eV, as often high as low. MgO's was about 3 eV too low, and that of an oxide of Al and Ti 1.5 eV too high. So a change in the barrier for electrons between insulators was no better than predicting none.", "caveats": ["By our own rule, a cell is partly crystallised if its cations' strongest Bragg peak is over half a perfect crystal's. Glassy ones have 0.15 to 0.4 of it, and some lie between.", "The hybrid's gaps of these glasses can miss those of real films by about 2 eV either way. Silica's is 9.9 eV against a measured 8.9 (Afanas'ev and Stesmans, 2000), and MgO's barriers on GaN are 2.3 eV for holes and 0.1 for electrons, against a measured 1.2 and 2.8 (Supardan and colleagues, 2019)."], "against_photoemission": "This very pair wasn't compared. In the check's TiO₂ on GaN, the insulator's conduction edge over the channel's valence edge is 0.53 eV above one group's measured value, and the barrier for holes is 0.34 eV above one group's measured value. This design may miss by another amount.", "quench_ps": 13.8, "partly_crystallised": false, "strongest_bragg_peak_of_the_cations": 0.358, "barriers_ev": {"electrons": 0.704, "holes": 0.904}, "r2scan_gap_at_one_k_point_ev": 2.348, "largest_force_left_ev_angstrom": 0.61, "structure_from_learned_potential": {"lattice_angstrom": [[9.567, 5.524, 0.0], [-9.567, 5.524, 0.0], [0.0, 0.0, 45.999]], "sites_fractional": [["Ga", 0.0024, 0.5067, 0.6114], ["Ga", 0.1656, 0.8395, 0.6076], ["Ga", 0.0044, 0.0076, 0.6099], ["Ga", 0.1682, 0.3365, 0.6101], ["Ga", 0.3303, 0.674, 0.608], ["Ga", 0.3365, 0.1744, 0.6109], ["Ga", 0.5044, 0.5049, 0.6095], ["Ga", 0.6605, 0.8319, 0.6103], ["Ga", 0.4996, 0.0006, 0.6106], ["Ga", 0.6658, 0.3322, 0.6098], ["Ga", 0.8363, 0.6768, 0.6092], ["Ga", 0.8329, 0.1678, 0.6088], ["N", 0.1627, 0.6703, 0.5943], ["N", 0.3359, 0.0065, 0.5969], ["N", 0.1708, 0.1722, 0.5952], ["N", 0.336, 0.5066, 0.5971], ["N", 0.5, 0.8372, 0.5949], ["N", 0.5022, 0.3372, 0.5955], ["N", 0.6675, 0.6709, 0.5949], ["N", 0.8318, 0.9986, 0.5969], ["N", 0.6655, 0.1671, 0.5952], ["N", 0.8328, 0.5039, 0.5979], ["N", 0.001, 0.8406, 0.5945], ["N", 0.0008, 0.3383, 0.5969], ["Ga", 0.1657, 0.6667, 0.5528], ["Ga", 0.3344, 0.0015, 0.5539], ["Ga", 0.1675, 0.1671, 0.5535], ["Ga", 0.334, 0.5008, 0.5539], ["Ga", 0.5006, 0.8343, 0.5532], ["Ga", 0.5001, 0.3335, 0.5535], ["Ga", 0.6667, 0.6674, 0.5532], ["Ga", 0.833, 0.999, 0.554], ["Ga", 0.6661, 0.1664, 0.5534], ["Ga", 0.8334, 0.5005, 0.5543], ["Ga", 1.0, 0.8344, 0.5529], ["Ga", 0.0004, 0.3344, 0.554], ["N", 0.0, 0.5, 0.5396], ["N", 0.1667, 0.8333, 0.5396], ["N", 0.0, 0.0, 0.5396], ["N", 0.1667, 0.3333, 0.5396], ["N", 0.3333, 0.6667, 0.5396], ["N", 0.3333, 0.1667, 0.5396], ["N", 0.5, 0.5, 0.5396], ["N", 0.6667, 0.8333, 0.5396], ["N", 0.5, 0.0, 0.5396], ["N", 0.6667, 0.3333, 0.5396], ["N", 0.8333, 0.6667, 0.5396], ["N", 0.8333, 0.1667, 0.5396], ["Ga", 0.0, 0.5, 0.497], ["Ga", 0.1667, 0.8333, 0.497], ["Ga", 0.0, 0.0, 0.497], ["Ga", 0.1667, 0.3333, 0.497], ["Ga", 0.3333, 0.6667, 0.497], ["Ga", 0.3333, 0.1667, 0.497], ["Ga", 0.5, 0.5, 0.497], ["Ga", 0.6667, 0.8333, 0.497], ["Ga", 0.5, 0.0, 0.497], ["Ga", 0.6667, 0.3333, 0.497], ["Ga", 0.8333, 0.6667, 0.497], ["Ga", 0.8333, 0.1667, 0.497], ["N", 0.1667, 0.6667, 0.4831], ["N", 0.3333, 1.0, 0.4831], ["N", 0.1667, 0.1667, 0.4831], ["N", 0.3333, 0.5, 0.4831], ["N", 0.5, 0.8333, 0.4831], ["N", 0.5, 0.3333, 0.4831], ["N", 0.6667, 0.6667, 0.4831], ["N", 0.8333, 1.0, 0.4831], ["N", 0.6667, 0.1667, 0.4831], ["N", 0.8333, 0.5, 0.4831], ["N", 0.0, 0.8333, 0.4831], ["N", 1.0, 0.3333, 0.4831], ["Ga", 0.1667, 0.6667, 0.4406], ["Ga", 0.3333, 1.0, 0.4406], ["Ga", 0.1667, 0.1667, 0.4406], ["Ga", 0.3333, 0.5, 0.4406], ["Ga", 0.5, 0.8333, 0.4406], ["Ga", 0.5, 0.3333, 0.4406], ["Ga", 0.6667, 0.6667, 0.4406], ["Ga", 0.8333, 1.0, 0.4406], ["Ga", 0.6667, 0.1667, 0.4406], ["Ga", 0.8333, 0.5, 0.4406], ["Ga", 0.0, 0.8333, 0.4406], ["Ga", 1.0, 0.3333, 0.4406], ["N", 0.0, 0.5, 0.4267], ["N", 0.1667, 0.8333, 0.4267], ["N", 0.0, 0.0, 0.4267], ["N", 0.1667, 0.3333, 0.4267], ["N", 0.3333, 0.6667, 0.4267], ["N", 0.3333, 0.1667, 0.4267], ["N", 0.5, 0.5, 0.4267], ["N", 0.6667, 0.8333, 0.4267], ["N", 0.5, 0.0, 0.4267], ["N", 0.6667, 0.3333, 0.4267], ["N", 0.8333, 0.6667, 0.4267], ["N", 0.8333, 0.1667, 0.4267], ["Ga", 0.0, 0.5, 0.3841], ["Ga", 0.1667, 0.8333, 0.3841], ["Ga", 0.0, 0.0, 0.3841], ["Ga", 0.1667, 0.3333, 0.3841], ["Ga", 0.3333, 0.6667, 0.3841], ["Ga", 0.3333, 0.1667, 0.3841], ["Ga", 0.5, 0.5, 0.3841], ["Ga", 0.6667, 0.8333, 0.3841], ["Ga", 0.5, 0.0, 0.3841], ["Ga", 0.6667, 0.3333, 0.3841], ["Ga", 0.8333, 0.6667, 0.3841], ["Ga", 0.8333, 0.1667, 0.3841], ["N", 0.1667, 0.6667, 0.3702], ["N", 0.3333, 1.0, 0.3702], ["N", 0.1667, 0.1667, 0.3702], ["N", 0.3333, 0.5, 0.3702], ["N", 0.5, 0.8333, 0.3702], ["N", 0.5, 0.3333, 0.3702], ["N", 0.6667, 0.6667, 0.3702], ["N", 0.8333, 1.0, 0.3702], ["N", 0.6667, 0.1667, 0.3702], ["N", 0.8333, 0.5, 0.3702], ["N", 0.0, 0.8333, 0.3702], ["N", 1.0, 0.3333, 0.3702], ["H", 0.3333, 1.0, 0.348], ["H", 0.1667, 0.1667, 0.348], ["H", 0.3333, 0.5, 0.348], ["H", 0.5, 0.8333, 0.348], ["H", 0.6667, 0.6667, 0.348], ["H", 0.6667, 0.1667, 0.348], ["H", 0.8333, 0.5, 0.348], ["H", 0.0, 0.8333, 0.348], ["H", 1.0, 0.3333, 0.348], ["Ga", 0.9973, 0.4964, 0.9994], ["Ga", 0.1694, 0.835, 0.001], ["Ga", 0.0017, 0.0002, 0.0014], ["Ga", 0.1667, 0.3296, 0.0004], ["Ga", 0.3346, 0.6642, 0.0066], ["Ga", 0.3376, 0.1672, 0.9993], ["Ga", 0.5028, 0.4977, 0.9999], ["Ga", 0.6717, 0.8307, 0.9994], ["Ga", 0.5048, 0.9959, 0.9978], ["Ga", 0.6689, 0.3303, 0.0016], ["Ga", 0.8365, 0.6675, 0.0015], ["Ga", 0.8352, 0.1643, 0.0], ["N", 0.1662, 0.6632, 0.0139], ["N", 0.3398, 0.0003, 0.0127], ["N", 0.1706, 0.1658, 0.0145], ["N", 0.3334, 0.4967, 0.0142], ["N", 0.5033, 0.8292, 0.0139], ["N", 0.5034, 0.3322, 0.0143], ["N", 0.6668, 0.6629, 0.0143], ["N", 0.833, 0.9989, 0.0146], ["N", 0.6674, 0.161, 0.0141], ["N", 0.8351, 0.4996, 0.0146], ["N", 0.0042, 0.8355, 0.0152], ["N", 0.002, 0.3337, 0.0138], ["Ga", 0.165, 0.6659, 0.0571], ["Ga", 0.335, 0.0009, 0.0557], ["Ga", 0.1674, 0.1662, 0.0566], ["Ga", 0.3334, 0.4981, 0.0572], ["Ga", 0.5023, 0.8348, 0.0568], ["Ga", 0.5004, 0.3331, 0.0564], ["Ga", 0.6666, 0.6661, 0.0564], ["Ga", 0.8333, 0.0002, 0.0566], ["Ga", 0.6668, 0.1655, 0.0563], ["Ga", 0.8335, 0.5, 0.0567], ["Ga", 0.0005, 0.834, 0.057], ["Ga", 0.0001, 0.3334, 0.0563], ["N", 0.0, 0.5, 0.0704], ["N", 0.1667, 0.8333, 0.0704], ["N", 0.0, 0.0, 0.0704], ["N", 0.1667, 0.3333, 0.0704], ["N", 0.3333, 0.6667, 0.0704], ["N", 0.3333, 0.1667, 0.0704], ["N", 0.5, 0.5, 0.0704], ["N", 0.6667, 0.8333, 0.0704], ["N", 0.5, 0.0, 0.0704], ["N", 0.6667, 0.3333, 0.0704], ["N", 0.8333, 0.6667, 0.0704], ["N", 0.8333, 0.1667, 0.0704], ["Ga", 0.0, 0.5, 0.1129], ["Ga", 0.1667, 0.8333, 0.1129], ["Ga", 0.0, 0.0, 0.1129], ["Ga", 0.1667, 0.3333, 0.1129], ["Ga", 0.3333, 0.6667, 0.1129], ["Ga", 0.3333, 0.1667, 0.1129], ["Ga", 0.5, 0.5, 0.1129], ["Ga", 0.6667, 0.8333, 0.1129], ["Ga", 0.5, 0.0, 0.1129], ["Ga", 0.6667, 0.3333, 0.1129], ["Ga", 0.8333, 0.6667, 0.1129], ["Ga", 0.8333, 0.1667, 0.1129], ["N", 0.1667, 0.6667, 0.1268], ["N", 0.3333, 1.0, 0.1268], ["N", 0.1667, 0.1667, 0.1268], ["N", 0.3333, 0.5, 0.1268], ["N", 0.5, 0.8333, 0.1268], ["N", 0.5, 0.3333, 0.1268], ["N", 0.6667, 0.6667, 0.1268], ["N", 0.8333, 1.0, 0.1268], ["N", 0.6667, 0.1667, 0.1268], ["N", 0.8333, 0.5, 0.1268], ["N", 0.0, 0.8333, 0.1268], ["N", 1.0, 0.3333, 0.1268], ["Ga", 0.1667, 0.6667, 0.1694], ["Ga", 0.3333, 1.0, 0.1694], ["Ga", 0.1667, 0.1667, 0.1694], ["Ga", 0.3333, 0.5, 0.1694], ["Ga", 0.5, 0.8333, 0.1694], ["Ga", 0.5, 0.3333, 0.1694], ["Ga", 0.6667, 0.6667, 0.1694], ["Ga", 0.8333, 1.0, 0.1694], ["Ga", 0.6667, 0.1667, 0.1694], ["Ga", 0.8333, 0.5, 0.1694], ["Ga", 0.0, 0.8333, 0.1694], ["Ga", 1.0, 0.3333, 0.1694], ["N", 0.0, 0.5, 0.1833], ["N", 0.1667, 0.8333, 0.1833], ["N", 0.0, 0.0, 0.1833], ["N", 0.1667, 0.3333, 0.1833], ["N", 0.3333, 0.6667, 0.1833], ["N", 0.3333, 0.1667, 0.1833], ["N", 0.5, 0.5, 0.1833], ["N", 0.6667, 0.8333, 0.1833], ["N", 0.5, 0.0, 0.1833], ["N", 0.6667, 0.3333, 0.1833], ["N", 0.8333, 0.6667, 0.1833], ["N", 0.8333, 0.1667, 0.1833], ["Ga", 0.0, 0.5, 0.2258], ["Ga", 0.1667, 0.8333, 0.2258], ["Ga", 0.0, 0.0, 0.2258], ["Ga", 0.1667, 0.3333, 0.2258], ["Ga", 0.3333, 0.6667, 0.2258], ["Ga", 0.3333, 0.1667, 0.2258], ["Ga", 0.5, 0.5, 0.2258], ["Ga", 0.6667, 0.8333, 0.2258], ["Ga", 0.5, 0.0, 0.2258], ["Ga", 0.6667, 0.3333, 0.2258], ["Ga", 0.8333, 0.6667, 0.2258], ["Ga", 0.8333, 0.1667, 0.2258], ["N", 0.1667, 0.6667, 0.2398], ["N", 0.3333, 1.0, 0.2398], ["N", 0.1667, 0.1667, 0.2398], ["N", 0.3333, 0.5, 0.2398], ["N", 0.5, 0.8333, 0.2398], ["N", 0.5, 0.3333, 0.2398], ["N", 0.6667, 0.6667, 0.2398], ["N", 0.8333, 1.0, 0.2398], ["N", 0.6667, 0.1667, 0.2398], ["N", 0.8333, 0.5, 0.2398], ["N", 0.0, 0.8333, 0.2398], ["N", 1.0, 0.3333, 0.2398], ["H", 0.3333, 1.0, 0.2619], ["H", 0.1667, 0.1667, 0.2619], ["H", 0.3333, 0.5, 0.2619], ["H", 0.5, 0.8333, 0.2619], ["H", 0.6667, 0.6667, 0.2619], ["H", 0.6667, 0.1667, 0.2619], ["H", 0.8333, 0.5, 0.2619], ["H", 0.0, 0.8333, 0.2619], ["H", 1.0, 0.3333, 0.2619], ["O", 0.882, 0.3875, 0.8576], ["O", 0.8075, 0.1527, 0.648], ["Ti", 0.832, 0.8105, 0.9373], ["O", 0.4317, 0.3933, 0.901], ["O", 0.7811, 0.6095, 0.8115], ["Ti", 0.6957, 0.5698, 0.7754], ["Ti", 0.0986, 0.3829, 0.7926], ["O", 0.0268, 0.9146, 0.804], ["O", 0.3048, 0.8216, 0.696], ["O", 0.0211, 0.1476, 0.8673], ["Ti", 0.0131, 0.1608, 0.9384], ["O", 0.3513, 0.6243, 0.6905], ["O", 0.264, 0.1745, 0.862], ["O", 0.7021, 0.6708, 0.9119], ["Ti", 0.727, 0.91, 0.7194], ["Ti", 0.5126, 0.5993, 0.8993], ["Sc", 0.3754, 0.3544, 0.7825], ["Ti", 0.528, 0.3438, 0.6724], ["O", 0.414, 0.5333, 0.7497], ["O", 0.0442, 0.0429, 0.6491], ["O", 0.5336, 0.2405, 0.7031], ["O", 0.554, 0.2285, 0.8649], ["O", 0.9704, 0.2839, 0.91], ["O", 0.1344, 0.6651, 0.9093], ["O", 0.8443, 0.8608, 0.695], ["O", 0.6003, 0.7774, 0.6495], ["Ti", 0.6751, 0.1434, 0.6699], ["O", 0.4538, 0.0188, 0.742], ["Ti", 0.4486, 0.3159, 0.8635], ["O", 0.2548, 0.1566, 0.8019], ["O", 0.1411, 0.4647, 0.858], ["O", 0.6763, 0.2344, 0.7588], ["Ti", 0.8556, 0.6058, 0.715], ["O", 0.2363, 0.7233, 0.8495], ["Ti", 0.306, 0.8534, 0.7365], ["O", 0.5606, 0.512, 0.6482], ["O", 0.6623, 0.8894, 0.9025], ["O", 0.6995, 0.316, 0.9629], ["O", 0.7796, 0.2447, 0.6997], ["O", 0.6224, 0.8294, 0.7531], ["O", 0.7071, 0.5278, 0.6899], ["Ti", 0.5092, 0.2055, 0.7418], ["O", 0.7535, 0.7869, 0.8435], ["Ti", 0.3427, 0.6401, 0.8342], ["Ti", 0.4544, 0.8069, 0.6735], ["Ti", 0.0336, 0.681, 0.9408], ["O", 0.5709, 0.3931, 0.7652], ["O", 0.8411, 0.088, 0.7321], ["O", 0.7109, 0.8217, 0.9611], ["O", 0.116, 0.2556, 0.7058], ["Ti", 0.8237, 0.3203, 0.9392], ["O", 0.7823, 0.1339, 0.8651], ["O", 0.6746, 0.155, 0.915], ["O", 0.0288, 0.2415, 0.8168], ["Ti", 0.1214, 0.0479, 0.8899], ["O", 0.0357, 0.0348, 0.7518], ["O", 0.9305, 0.9831, 0.9109], ["O", 0.6416, 0.2884, 0.6497], ["Ti", 0.8247, 0.2892, 0.7372], ["O", 0.4737, 0.6246, 0.858], ["O", 0.5704, 0.6116, 0.7931], ["O", 0.1851, 0.3082, 0.7675], ["O", 0.9906, 0.0131, 0.9618], ["Ti", 0.0396, 0.5505, 0.8434], ["Ti", 0.4688, 0.7036, 0.7723], ["Sc", 0.8176, 0.5927, 0.8898], ["Ti", 0.6106, 0.5974, 0.8341], ["O", 0.511, 0.9875, 0.6508], ["O", 0.2087, 0.9508, 0.8947], ["O", 0.4191, 0.8943, 0.8987], ["O", 0.9778, 0.4986, 0.9584], ["O", 0.0186, 0.7296, 0.6952], ["O", 0.6173, 0.9495, 0.6955], ["O", 0.4656, 0.4748, 0.9612], ["Ti", 0.4221, 0.5376, 0.7102], ["O", 0.9559, 0.7506, 0.9141], ["O", 0.642, 0.5116, 0.8647], ["O", 0.4622, 0.7707, 0.8108], ["O", 0.1682, 0.3105, 0.9602], ["O", 0.0461, 0.5185, 0.8064], ["O", 0.4107, 0.6288, 0.9203], ["Ti", 0.9907, 0.2926, 0.8704], ["O", 0.8471, 0.7425, 0.6471], ["O", 0.8049, 0.6749, 0.7465], ["O", 0.1758, 0.8738, 0.7564], ["O", 0.9816, 0.3223, 0.7587], ["Ti", 0.7157, 0.2495, 0.8787], ["O", 0.2898, 0.5082, 0.8048], ["Ti", 0.1713, 0.0259, 0.77], ["O", 0.9646, 0.6709, 0.8541], ["Ti", 0.6878, 0.6833, 0.669], ["O", 0.1403, 0.8486, 0.6478], ["O", 0.3319, 0.7262, 0.7558], ["O", 0.8705, 0.1902, 0.9599], ["Ti", 0.2437, 0.8086, 0.8865], ["O", 0.3121, 0.73, 0.6451], ["Ti", 0.5694, 0.9604, 0.9221], ["Ti", 0.0412, 0.1967, 0.7405], ["O", 0.8727, 0.694, 0.9625], ["O", 0.3353, 0.1775, 0.7522], ["O", 0.4579, 0.3965, 0.8277], ["Ti", 0.2017, 0.2176, 0.6747], ["O", 0.3619, 0.2153, 0.651], ["O", 0.5991, 0.6851, 0.7044], ["O", 0.0313, 0.5514, 0.6505], ["O", 0.1826, 0.3266, 0.6491], ["Sc", 0.103, 0.1088, 0.8291], ["Ti", 0.1471, 0.7126, 0.6683], ["Ti", 0.34, 0.327, 0.9405], ["O", 0.0025, 0.9312, 0.8584], ["Sc", 0.8141, 0.9644, 0.8735], ["O", 0.1548, 0.0366, 0.6951], ["Ti", 0.0186, 0.904, 0.6761], ["Ti", 0.9212, 0.7868, 0.8308], ["O", 0.5291, 0.961, 0.9601], ["O", 0.8821, 0.4788, 0.7317], ["O", 0.7958, 0.4151, 0.9068], ["O", 0.1672, 0.812, 0.9618], ["O", 0.3863, 0.3695, 0.6937], ["O", 0.1739, 0.1925, 0.9163], ["O", 0.349, 0.1931, 0.9597]]}, "structure_after_r2scan": {"lattice_angstrom": [[9.567, 5.524, 0.0], [-9.567, 5.524, 0.0], [0.0, 0.0, 45.999]], "sites_fractional": [["Ga", 0.0041, 0.5046, 0.6106], ["Ga", 0.1676, 0.8355, 0.6102], ["Ga", 0.0056, 0.0054, 0.6097], ["Ga", 0.1678, 0.3346, 0.6096], ["Ga", 0.3341, 0.6735, 0.6094], ["Ga", 0.3368, 0.1738, 0.611], ["Ga", 0.5051, 0.5043, 0.6088], ["Ga", 0.6656, 0.836, 0.6082], ["Ga", 0.503, 0.0035, 0.6105], ["Ga", 0.6661, 0.3328, 0.6112], ["Ga", 0.836, 0.6745, 0.6087], ["Ga", 0.8349, 0.1706, 0.6097], ["N", 0.1672, 0.6703, 0.5952], ["N", 0.3357, 0.0048, 0.5977], ["N", 0.1714, 0.1705, 0.5951], ["N", 0.3361, 0.5052, 0.5972], ["N", 0.5003, 0.8381, 0.595], ["N", 0.5033, 0.3364, 0.5957], ["N", 0.6686, 0.6711, 0.5944], ["N", 0.8364, 0.0038, 0.5968], ["N", 0.6679, 0.1694, 0.5957], ["N", 0.834, 0.5025, 0.5979], ["N", 0.0043, 0.8386, 0.5953], ["N", 0.0018, 0.3374, 0.5963], ["Ga", 0.1666, 0.6673, 0.5534], ["Ga", 0.3337, 0.0008, 0.5544], ["Ga", 0.1677, 0.167, 0.5534], ["Ga", 0.3337, 0.5008, 0.554], ["Ga", 0.4998, 0.8342, 0.5532], ["Ga", 0.5004, 0.3332, 0.5537], ["Ga", 0.6669, 0.6671, 0.5529], ["Ga", 0.8341, 0.0007, 0.5538], ["Ga", 0.6665, 0.1669, 0.5537], ["Ga", 0.8332, 0.4999, 0.5544], ["Ga", 0.001, 0.8343, 0.5534], ["Ga", 0.0003, 0.3341, 0.5538], ["N", 0.0, 0.5, 0.5396], ["N", 0.1667, 0.8333, 0.5396], ["N", 0.0, 0.0, 0.5396], ["N", 0.1667, 0.3333, 0.5396], ["N", 0.3333, 0.6667, 0.5396], ["N", 0.3333, 0.1667, 0.5396], ["N", 0.5, 0.5, 0.5396], ["N", 0.6667, 0.8333, 0.5396], ["N", 0.5, 0.0, 0.5396], ["N", 0.6667, 0.3333, 0.5396], ["N", 0.8333, 0.6667, 0.5396], ["N", 0.8333, 0.1667, 0.5396], ["Ga", 0.0, 0.5, 0.497], ["Ga", 0.1667, 0.8333, 0.497], ["Ga", 0.0, 0.0, 0.497], ["Ga", 0.1667, 0.3333, 0.497], ["Ga", 0.3333, 0.6667, 0.497], ["Ga", 0.3333, 0.1667, 0.497], ["Ga", 0.5, 0.5, 0.497], ["Ga", 0.6667, 0.8333, 0.497], ["Ga", 0.5, 0.0, 0.497], ["Ga", 0.6667, 0.3333, 0.497], ["Ga", 0.8333, 0.6667, 0.497], ["Ga", 0.8333, 0.1667, 0.497], ["N", 0.1667, 0.6667, 0.4831], ["N", 0.3333, 1.0, 0.4831], ["N", 0.1667, 0.1667, 0.4831], ["N", 0.3333, 0.5, 0.4831], ["N", 0.5, 0.8333, 0.4831], ["N", 0.5, 0.3333, 0.4831], ["N", 0.6667, 0.6667, 0.4831], ["N", 0.8333, 1.0, 0.4831], ["N", 0.6667, 0.1667, 0.4831], ["N", 0.8333, 0.5, 0.4831], ["N", 0.0, 0.8333, 0.4831], ["N", 1.0, 0.3333, 0.4831], ["Ga", 0.1667, 0.6667, 0.4406], ["Ga", 0.3333, 1.0, 0.4406], ["Ga", 0.1667, 0.1667, 0.4406], ["Ga", 0.3333, 0.5, 0.4406], ["Ga", 0.5, 0.8333, 0.4406], ["Ga", 0.5, 0.3333, 0.4406], ["Ga", 0.6667, 0.6667, 0.4406], ["Ga", 0.8333, 1.0, 0.4406], ["Ga", 0.6667, 0.1667, 0.4406], ["Ga", 0.8333, 0.5, 0.4406], ["Ga", 0.0, 0.8333, 0.4406], ["Ga", 1.0, 0.3333, 0.4406], ["N", 0.0, 0.5, 0.4267], ["N", 0.1667, 0.8333, 0.4267], ["N", 0.0, 0.0, 0.4267], ["N", 0.1667, 0.3333, 0.4267], ["N", 0.3333, 0.6667, 0.4267], ["N", 0.3333, 0.1667, 0.4267], ["N", 0.5, 0.5, 0.4267], ["N", 0.6667, 0.8333, 0.4267], ["N", 0.5, 0.0, 0.4267], ["N", 0.6667, 0.3333, 0.4267], ["N", 0.8333, 0.6667, 0.4267], ["N", 0.8333, 0.1667, 0.4267], ["Ga", 0.0, 0.5, 0.3841], ["Ga", 0.1667, 0.8333, 0.3841], ["Ga", 0.0, 0.0, 0.3841], ["Ga", 0.1667, 0.3333, 0.3841], ["Ga", 0.3333, 0.6667, 0.3841], ["Ga", 0.3333, 0.1667, 0.3841], ["Ga", 0.5, 0.5, 0.3841], ["Ga", 0.6667, 0.8333, 0.3841], ["Ga", 0.5, 0.0, 0.3841], ["Ga", 0.6667, 0.3333, 0.3841], ["Ga", 0.8333, 0.6667, 0.3841], ["Ga", 0.8333, 0.1667, 0.3841], ["N", 0.1667, 0.6667, 0.3702], ["N", 0.3333, 1.0, 0.3702], ["N", 0.1667, 0.1667, 0.3702], ["N", 0.3333, 0.5, 0.3702], ["N", 0.5, 0.8333, 0.3702], ["N", 0.5, 0.3333, 0.3702], ["N", 0.6667, 0.6667, 0.3702], ["N", 0.8333, 1.0, 0.3702], ["N", 0.6667, 0.1667, 0.3702], ["N", 0.8333, 0.5, 0.3702], ["N", 0.0, 0.8333, 0.3702], ["N", 1.0, 0.3333, 0.3702], ["H", 0.3333, 1.0, 0.348], ["H", 0.1667, 0.1667, 0.348], ["H", 0.3333, 0.5, 0.348], ["H", 0.5, 0.8333, 0.348], ["H", 0.6667, 0.6667, 0.348], ["H", 0.6667, 0.1667, 0.348], ["H", 0.8333, 0.5, 0.348], ["H", 0.0, 0.8333, 0.348], ["H", 1.0, 0.3333, 0.348], ["Ga", 0.9962, 0.497, 0.9987], ["Ga", 0.1686, 0.8349, 0.0004], ["Ga", 0.0008, 0.9996, 0.0005], ["Ga", 0.1654, 0.3296, 0.0], ["Ga", 0.3343, 0.6651, 0.0064], ["Ga", 0.3374, 0.1684, 0.9985], ["Ga", 0.5005, 0.4979, 0.9995], ["Ga", 0.6704, 0.8314, 0.9977], ["Ga", 0.5037, 0.9943, 0.9968], ["Ga", 0.668, 0.3303, 0.0015], ["Ga", 0.836, 0.6676, 0.0018], ["Ga", 0.8348, 0.1646, 0.0001], ["N", 0.1656, 0.6639, 0.0137], ["N", 0.3394, 0.0009, 0.0121], ["N", 0.1695, 0.1654, 0.014], ["N", 0.3317, 0.4967, 0.0142], ["N", 0.5038, 0.8296, 0.0139], ["N", 0.5024, 0.3331, 0.0141], ["N", 0.666, 0.6644, 0.0135], ["N", 0.8324, 0.9979, 0.0141], ["N", 0.6658, 0.1596, 0.0138], ["N", 0.8343, 0.4998, 0.0147], ["N", 0.0043, 0.836, 0.015], ["N", 0.0015, 0.3346, 0.0137], ["Ga", 0.1647, 0.6659, 0.0568], ["Ga", 0.3351, 0.001, 0.0553], ["Ga", 0.1672, 0.1661, 0.0562], ["Ga", 0.333, 0.498, 0.057], ["Ga", 0.5027, 0.8351, 0.0566], ["Ga", 0.5002, 0.3332, 0.0562], ["Ga", 0.6664, 0.6667, 0.056], ["Ga", 0.833, 0.9997, 0.0562], ["Ga", 0.6664, 0.1651, 0.056], ["Ga", 0.8334, 0.5, 0.0566], ["Ga", 0.0007, 0.8344, 0.0568], ["Ga", 0.0001, 0.3337, 0.0561], ["N", 0.0, 0.5, 0.0704], ["N", 0.1667, 0.8333, 0.0704], ["N", 0.0, 0.0, 0.0704], ["N", 0.1667, 0.3333, 0.0704], ["N", 0.3333, 0.6667, 0.0704], ["N", 0.3333, 0.1667, 0.0704], ["N", 0.5, 0.5, 0.0704], ["N", 0.6667, 0.8333, 0.0704], ["N", 0.5, 0.0, 0.0704], ["N", 0.6667, 0.3333, 0.0704], ["N", 0.8333, 0.6667, 0.0704], ["N", 0.8333, 0.1667, 0.0704], ["Ga", 0.0, 0.5, 0.1129], ["Ga", 0.1667, 0.8333, 0.1129], ["Ga", 0.0, 0.0, 0.1129], ["Ga", 0.1667, 0.3333, 0.1129], ["Ga", 0.3333, 0.6667, 0.1129], ["Ga", 0.3333, 0.1667, 0.1129], ["Ga", 0.5, 0.5, 0.1129], ["Ga", 0.6667, 0.8333, 0.1129], ["Ga", 0.5, 0.0, 0.1129], ["Ga", 0.6667, 0.3333, 0.1129], ["Ga", 0.8333, 0.6667, 0.1129], ["Ga", 0.8333, 0.1667, 0.1129], ["N", 0.1667, 0.6667, 0.1268], ["N", 0.3333, 1.0, 0.1268], ["N", 0.1667, 0.1667, 0.1268], ["N", 0.3333, 0.5, 0.1268], ["N", 0.5, 0.8333, 0.1268], ["N", 0.5, 0.3333, 0.1268], ["N", 0.6667, 0.6667, 0.1268], ["N", 0.8333, 1.0, 0.1268], ["N", 0.6667, 0.1667, 0.1268], ["N", 0.8333, 0.5, 0.1268], ["N", 0.0, 0.8333, 0.1268], ["N", 1.0, 0.3333, 0.1268], ["Ga", 0.1667, 0.6667, 0.1694], ["Ga", 0.3333, 1.0, 0.1694], ["Ga", 0.1667, 0.1667, 0.1694], ["Ga", 0.3333, 0.5, 0.1694], ["Ga", 0.5, 0.8333, 0.1694], ["Ga", 0.5, 0.3333, 0.1694], ["Ga", 0.6667, 0.6667, 0.1694], ["Ga", 0.8333, 1.0, 0.1694], ["Ga", 0.6667, 0.1667, 0.1694], ["Ga", 0.8333, 0.5, 0.1694], ["Ga", 0.0, 0.8333, 0.1694], ["Ga", 1.0, 0.3333, 0.1694], ["N", 0.0, 0.5, 0.1833], ["N", 0.1667, 0.8333, 0.1833], ["N", 0.0, 0.0, 0.1833], ["N", 0.1667, 0.3333, 0.1833], ["N", 0.3333, 0.6667, 0.1833], ["N", 0.3333, 0.1667, 0.1833], ["N", 0.5, 0.5, 0.1833], ["N", 0.6667, 0.8333, 0.1833], ["N", 0.5, 0.0, 0.1833], ["N", 0.6667, 0.3333, 0.1833], ["N", 0.8333, 0.6667, 0.1833], ["N", 0.8333, 0.1667, 0.1833], ["Ga", 0.0, 0.5, 0.2258], ["Ga", 0.1667, 0.8333, 0.2258], ["Ga", 0.0, 0.0, 0.2258], ["Ga", 0.1667, 0.3333, 0.2258], ["Ga", 0.3333, 0.6667, 0.2258], ["Ga", 0.3333, 0.1667, 0.2258], ["Ga", 0.5, 0.5, 0.2258], ["Ga", 0.6667, 0.8333, 0.2258], ["Ga", 0.5, 0.0, 0.2258], ["Ga", 0.6667, 0.3333, 0.2258], ["Ga", 0.8333, 0.6667, 0.2258], ["Ga", 0.8333, 0.1667, 0.2258], ["N", 0.1667, 0.6667, 0.2398], ["N", 0.3333, 1.0, 0.2398], ["N", 0.1667, 0.1667, 0.2398], ["N", 0.3333, 0.5, 0.2398], ["N", 0.5, 0.8333, 0.2398], ["N", 0.5, 0.3333, 0.2398], ["N", 0.6667, 0.6667, 0.2398], ["N", 0.8333, 1.0, 0.2398], ["N", 0.6667, 0.1667, 0.2398], ["N", 0.8333, 0.5, 0.2398], ["N", 0.0, 0.8333, 0.2398], ["N", 1.0, 0.3333, 0.2398], ["H", 0.3333, 1.0, 0.2619], ["H", 0.1667, 0.1667, 0.2619], ["H", 0.3333, 0.5, 0.2619], ["H", 0.5, 0.8333, 0.2619], ["H", 0.6667, 0.6667, 0.2619], ["H", 0.6667, 0.1667, 0.2619], ["H", 0.8333, 0.5, 0.2619], ["H", 0.0, 0.8333, 0.2619], ["H", 1.0, 0.3333, 0.2619], ["O", 0.8725, 0.391, 0.8584], ["O", 0.8178, 0.1798, 0.6493], ["Ti", 0.8362, 0.8188, 0.9375], ["O", 0.4242, 0.4162, 0.9005], ["O", 0.7705, 0.6156, 0.8091], ["Ti", 0.6939, 0.5688, 0.7716], ["Ti", 0.0829, 0.3803, 0.7903], ["O", 0.0255, 0.9186, 0.8037], ["O", 0.3345, 0.8321, 0.6971], ["O", 0.0198, 0.1562, 0.8661], ["Ti", 0.0057, 0.1605, 0.9373], ["O", 0.2246, 0.5614, 0.6959], ["O", 0.2589, 0.1807, 0.8614], ["O", 0.6955, 0.6663, 0.9126], ["Ti", 0.7094, 0.8915, 0.7214], ["Ti", 0.5257, 0.6313, 0.898], ["Sc", 0.3641, 0.3635, 0.7806], ["Ti", 0.5121, 0.3477, 0.6735], ["O", 0.3921, 0.5325, 0.7453], ["O", 0.0424, 0.0228, 0.6491], ["O", 0.5266, 0.2454, 0.7036], ["O", 0.5437, 0.2395, 0.868], ["O", 0.9706, 0.2855, 0.9106], ["O", 0.1217, 0.6639, 0.908], ["O", 0.8192, 0.8174, 0.6964], ["O", 0.6278, 0.8068, 0.6475], ["Ti", 0.6914, 0.1692, 0.673], ["O", 0.4474, 0.0218, 0.7458], ["Ti", 0.444, 0.3309, 0.8643], ["O", 0.2481, 0.168, 0.8002], ["O", 0.1298, 0.463, 0.8563], ["O", 0.6736, 0.2469, 0.7584], ["Ti", 0.8317, 0.6519, 0.7153], ["O", 0.2244, 0.7198, 0.8489], ["Ti", 0.3029, 0.8571, 0.7374], ["O", 0.5519, 0.5141, 0.6478], ["O", 0.6353, 0.8524, 0.8951], ["O", 0.6893, 0.3116, 0.9631], ["O", 0.7966, 0.286, 0.7025], ["O", 0.5845, 0.8239, 0.7514], ["O", 0.6806, 0.5392, 0.6935], ["Ti", 0.4983, 0.2085, 0.7424], ["O", 0.7424, 0.7925, 0.8404], ["Ti", 0.3262, 0.6312, 0.8338], ["Ti", 0.4808, 0.8441, 0.6738], ["Ti", 0.0252, 0.6784, 0.9407], ["O", 0.5516, 0.3913, 0.7636], ["O", 0.8282, 0.0544, 0.7345], ["O", 0.6974, 0.827, 0.9582], ["O", 0.0905, 0.2273, 0.7037], ["Ti", 0.8059, 0.3055, 0.9383], ["O", 0.7792, 0.1378, 0.8652], ["O", 0.6778, 0.1569, 0.9153], ["O", 0.0136, 0.2343, 0.813], ["Ti", 0.1186, 0.0555, 0.8876], ["O", 0.0338, 0.0407, 0.7517], ["O", 0.9154, 0.988, 0.9102], ["O", 0.6411, 0.3, 0.6515], ["Ti", 0.824, 0.3526, 0.7393], ["O", 0.4608, 0.6241, 0.8575], ["O", 0.5516, 0.5988, 0.79], ["O", 0.1685, 0.3122, 0.764], ["O", 0.9828, 0.0035, 0.9607], ["Ti", 0.0258, 0.5489, 0.8424], ["Ti", 0.4417, 0.6905, 0.7717], ["Sc", 0.8098, 0.5914, 0.8889], ["Ti", 0.6021, 0.5998, 0.8307], ["O", 0.5239, 0.004, 0.6507], ["O", 0.1974, 0.9488, 0.8915], ["O", 0.4063, 0.8855, 0.8997], ["O", 0.9736, 0.5023, 0.9586], ["O", 0.0063, 0.707, 0.6965], ["O", 0.639, 0.9785, 0.695], ["O", 0.4574, 0.4785, 0.961], ["Ti", 0.3631, 0.5297, 0.7068], ["O", 0.946, 0.7517, 0.9139], ["O", 0.6357, 0.5254, 0.864], ["O", 0.4446, 0.7614, 0.8102], ["O", 0.1644, 0.3092, 0.9599], ["O", 0.0292, 0.5139, 0.8054], ["O", 0.4337, 0.6743, 0.9241], ["Ti", 0.9802, 0.2941, 0.8709], ["O", 0.8395, 0.7269, 0.6471], ["O", 0.7571, 0.7117, 0.7461], ["O", 0.1634, 0.8737, 0.7535], ["O", 0.9624, 0.3287, 0.7558], ["Ti", 0.7034, 0.2474, 0.8806], ["O", 0.2758, 0.5006, 0.803], ["Ti", 0.1684, 0.0306, 0.7689], ["O", 0.9533, 0.6734, 0.8529], ["Ti", 0.6802, 0.6904, 0.667], ["O", 0.1493, 0.8241, 0.6506], ["O", 0.3025, 0.7169, 0.7575], ["O", 0.8693, 0.189, 0.9603], ["Ti", 0.2331, 0.8072, 0.8854], ["O", 0.3291, 0.7134, 0.6484], ["Ti", 0.5238, 0.8704, 0.9245], ["Ti", 0.0195, 0.1916, 0.739], ["O", 0.8676, 0.6983, 0.9628], ["O", 0.3225, 0.1811, 0.7498], ["O", 0.4515, 0.4021, 0.8276], ["Ti", 0.1843, 0.1979, 0.6735], ["O", 0.3561, 0.2126, 0.6511], ["O", 0.522, 0.6977, 0.6946], ["O", 0.0395, 0.5339, 0.65], ["O", 0.1641, 0.3076, 0.6484], ["Sc", 0.096, 0.1134, 0.8273], ["Ti", 0.1584, 0.6629, 0.6735], ["Ti", 0.336, 0.3298, 0.9401], ["O", 0.9874, 0.9345, 0.8578], ["Sc", 0.8069, 0.9669, 0.8709], ["O", 0.1583, 0.0179, 0.6938], ["Ti", 0.039, 0.8785, 0.6735], ["Ti", 0.9111, 0.7909, 0.8295], ["O", 0.5112, 0.9422, 0.9593], ["O", 0.8267, 0.5267, 0.7441], ["O", 0.7891, 0.4155, 0.9073], ["O", 0.1606, 0.8109, 0.9611], ["O", 0.3661, 0.3719, 0.6918], ["O", 0.1685, 0.1898, 0.9163], ["O", 0.3491, 0.1972, 0.959]]}, "definitions": "The barrier for holes is the channel's valence edge less the insulator's, and that for electrons is the insulator's conduction edge less the channel's. By our own rule, the glass's valence edge passes over one filled level for every 20 anions, which in oxides usually puts it 0.2 to 0.7 eV under the highest, and with nitrogen can put it further. Its conduction edge passes over up to as many empty levels that are spread over fewer than ten atoms.", "run_times": ["r²SCAN and HSE06 on the channel's crystal (4 atoms): 11 s on 16 vCPUs (Intel Xeon).", "melt, quench and vibrations of the glass with PET-MAD, 6 runs (106 atoms): 1,578 to 1,669 s each on 4 vCPUs (AMD EPYC).", "r²SCAN relaxation of the glass in the DFT code, 6 runs (106 atoms): 140 to 824 s each on 16 vCPUs (AMD EPYC, Intel Xeon).", "levels of the glass in the DFT code, once with HSE06 and twice with dielectric-dependent PBE0, 6 runs (106 atoms): 296 to 1,146 s each on 16 vCPUs (AMD EPYC, Intel Xeon).", "melt and quench of the insulator on the channel with PET-MAD, 10 runs (289 atoms): 731 to 1,846 s each on 16 vCPUs (AMD EPYC, Intel Xeon).", "r²SCAN relaxation of the stack in the DFT code, 10 runs (379 atoms): 341 to 1,014 s each on 16 vCPUs (AMD EPYC, Intel Xeon)."]}